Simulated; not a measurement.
{"series": "A molecule breaks one of a surface atom's bonds (the etchant: HF; the surface: Si₀.₅Ge₀.₅(100)-(2×1), with one H on each dimer atom; the site: 5; the bond: to *SiH (a dimer bond); the atom's end groups: F; the atom's bonds to the solid: 3)", "what_changes": "the proton's relay", "about": "These values are gathered from the members' own records, and the series may have further members that aren't given here. A pair of members is compared in the methods that have both. The methods disagree on it if two put it in opposite orders, each by more than any stated margin, and it's otherwise too close to tell if one is within that margin. Signs are counted likewise. A percentage is null where the mean size is within the margin. Agreement between methods doesn't show that they're right.", "quantities": [{"quantity": "the barrier from the lowest earlier minimum on the surface to the saddle, in eV", "methods_and_checks": ["Plane-wave PAW DFT on slabs in VASP 6.6.1, with no zero-point terms. A learned potential proposed the structures, r²SCAN+rVV10 converged them, and any other method is a single point on those. Where 17 saddles from the same search were set against experiments, mostly for small molecules on silicon and metals, r²SCAN+rVV10's energy from the gas was off by 0.38 eV on average (70% of their mean size), and too low in 16. Against seven measured activation energies of eliminations from silanes, halodisilanes and germanes in the gas, r²SCAN+rVV10 with zero-point terms was off by 0.18 eV on average (8%), and missed our mark on the changes between like reactions (0.28 eV off, or about 100% of their mean size). On those molecules ωB97M-V (7%) and CCSD(T) (5%) met our marks. The highest step of one atom's removal didn't predict the measured activation energies of eight whole etches of Si and SiO₂, and missed our mark. Three of those, all by halogens or their atoms, had a stage for which no path to a stable product was found, and the other five were off by 0.8 eV on average (about 80%). These checks, and any counts of repeated searches, are from calculations in our DFT code, another code. The quickest 26 of 28 steps that were searched afresh in both codes had the same sort of outcome, though in one a search found only a part of the path. Their r²SCAN+rVV10 barriers and other energies differed by a mean 0.018 eV (under 2%), and by at most 0.05 eV but for two reaction energies (0.13 and 0.28 eV), whose searches probably found different products. The other 2 weren't compared. RPBE has no dispersion term, so can put a state that dispersion binds, as it does a large adsorbed molecule, far too high. The methods' agreement is therefore also counted without it. A value “on a cluster” is a hybrid's on the slab, corrected to the named method on a cluster that is cut from it, and so isn't independent of that hybrid's."], "members": [{"member": "H₂O", "note": "Its own record lists a doubt.", "r²SCAN+rVV10": 1.46, "HSE06-D3(BJ)": 1.54, "rev-vdW-DF2": 1.42, "RPBE": 1.76, "ωB97M-V on a cluster": 1.64}, {"member": "none", "note": "Its own record lists a doubt.", "r²SCAN+rVV10": 1.61, "HSE06-D3(BJ)": 1.66, "rev-vdW-DF2": 1.5, "RPBE": 1.53, "ωB97M-V on a cluster": 1.75}], "agreement": {"margin": 0.03, "all methods but RPBE and ωB97M-V on a cluster": {"on_each_member's_sign": {"agree": 2, "disagree": 0}, "on_each_pair's_order": {"agree": 1, "disagree": 0}}, "all methods": {"on_each_member's_sign": {"agree": 2, "disagree": 0}, "on_each_pair's_order": {"agree": 0, "disagree": 1}}, "HSE06-D3(BJ) against r²SCAN+rVV10": {"on_each_member's_sign": {"agree": 2, "disagree": 0}, "on_each_pair's_order": {"agree": 1, "disagree": 0}, "mean_difference": 0.065, "mean_absolute_difference_as_percent_of_the_mean_size": 4.2, "mean_absolute_difference_in_changes_between_members_as_percent_of_their_mean_size": 20.0}, "rev-vdW-DF2 against r²SCAN+rVV10": {"on_each_member's_sign": {"agree": 2, "disagree": 0}, "on_each_pair's_order": {"agree": 1, "disagree": 0}, "mean_difference": -0.075, "mean_absolute_difference_as_percent_of_the_mean_size": 4.9, "mean_absolute_difference_in_changes_between_members_as_percent_of_their_mean_size": 46.7}, "RPBE against r²SCAN+rVV10": {"on_each_member's_sign": {"agree": 2, "disagree": 0}, "on_each_pair's_order": {"agree": 0, "disagree": 1}, "mean_difference": 0.11, "mean_absolute_difference_as_percent_of_the_mean_size": 12.4, "mean_absolute_difference_in_changes_between_members_as_percent_of_their_mean_size": 253.3}, "ωB97M-V on a cluster against r²SCAN+rVV10": {"on_each_member's_sign": {"agree": 2, "disagree": 0}, "on_each_pair's_order": {"agree": 1, "disagree": 0}, "mean_difference": 0.16, "mean_absolute_difference_as_percent_of_the_mean_size": 10.4, "mean_absolute_difference_in_changes_between_members_as_percent_of_their_mean_size": 26.7}}}, {"quantity": "the largest rise on the whole way from the reactants to the products, any desorption included, in eV", "methods_and_checks": ["Plane-wave PAW DFT on slabs in VASP 6.6.1, with no zero-point terms. A learned potential proposed the structures, r²SCAN+rVV10 converged them, and any other method is a single point on those. Where 17 saddles from the same search were set against experiments, mostly for small molecules on silicon and metals, r²SCAN+rVV10's energy from the gas was off by 0.38 eV on average (70% of their mean size), and too low in 16. Against seven measured activation energies of eliminations from silanes, halodisilanes and germanes in the gas, r²SCAN+rVV10 with zero-point terms was off by 0.18 eV on average (8%), and missed our mark on the changes between like reactions (0.28 eV off, or about 100% of their mean size). On those molecules ωB97M-V (7%) and CCSD(T) (5%) met our marks. The highest step of one atom's removal didn't predict the measured activation energies of eight whole etches of Si and SiO₂, and missed our mark. Three of those, all by halogens or their atoms, had a stage for which no path to a stable product was found, and the other five were off by 0.8 eV on average (about 80%). These checks, and any counts of repeated searches, are from calculations in our DFT code, another code. The quickest 26 of 28 steps that were searched afresh in both codes had the same sort of outcome, though in one a search found only a part of the path. Their r²SCAN+rVV10 barriers and other energies differed by a mean 0.018 eV (under 2%), and by at most 0.05 eV but for two reaction energies (0.13 and 0.28 eV), whose searches probably found different products. The other 2 weren't compared. RPBE has no dispersion term, so can put a state that dispersion binds, as it does a large adsorbed molecule, far too high. The methods' agreement is therefore also counted without it. A value “on a cluster” is a hybrid's on the slab, corrected to the named method on a cluster that is cut from it, and so isn't independent of that hybrid's."], "members": [{"member": "H₂O", "note": "Its own record lists a doubt.", "r²SCAN+rVV10": 1.46, "HSE06-D3(BJ)": 1.54, "rev-vdW-DF2": 1.42, "RPBE": 1.76, "ωB97M-V on a cluster": 1.64}, {"member": "none", "note": "Its own record lists a doubt.", "r²SCAN+rVV10": 1.61, "HSE06-D3(BJ)": 1.66, "rev-vdW-DF2": 1.5, "RPBE": 1.53, "ωB97M-V on a cluster": 1.75}], "agreement": {"margin": 0.03, "all methods but RPBE and ωB97M-V on a cluster": {"on_each_member's_sign": {"agree": 2, "disagree": 0}, "on_each_pair's_order": {"agree": 1, "disagree": 0}}, "all methods": {"on_each_member's_sign": {"agree": 2, "disagree": 0}, "on_each_pair's_order": {"agree": 0, "disagree": 1}}, "HSE06-D3(BJ) against r²SCAN+rVV10": {"on_each_member's_sign": {"agree": 2, "disagree": 0}, "on_each_pair's_order": {"agree": 1, "disagree": 0}, "mean_difference": 0.065, "mean_absolute_difference_as_percent_of_the_mean_size": 4.2, "mean_absolute_difference_in_changes_between_members_as_percent_of_their_mean_size": 20.0}, "rev-vdW-DF2 against r²SCAN+rVV10": {"on_each_member's_sign": {"agree": 2, "disagree": 0}, "on_each_pair's_order": {"agree": 1, "disagree": 0}, "mean_difference": -0.075, "mean_absolute_difference_as_percent_of_the_mean_size": 4.9, "mean_absolute_difference_in_changes_between_members_as_percent_of_their_mean_size": 46.7}, "RPBE against r²SCAN+rVV10": {"on_each_member's_sign": {"agree": 2, "disagree": 0}, "on_each_pair's_order": {"agree": 0, "disagree": 1}, "mean_difference": 0.11, "mean_absolute_difference_as_percent_of_the_mean_size": 12.4, "mean_absolute_difference_in_changes_between_members_as_percent_of_their_mean_size": 253.3}, "ωB97M-V on a cluster against r²SCAN+rVV10": {"on_each_member's_sign": {"agree": 2, "disagree": 0}, "on_each_pair's_order": {"agree": 1, "disagree": 0}, "mean_difference": 0.16, "mean_absolute_difference_as_percent_of_the_mean_size": 10.4, "mean_absolute_difference_in_changes_between_members_as_percent_of_their_mean_size": 26.7}}}, {"quantity": "the saddle's energy from the gas, in eV", "methods_and_checks": ["Plane-wave PAW DFT on slabs in VASP 6.6.1, with no zero-point terms. A learned potential proposed the structures, r²SCAN+rVV10 converged them, and any other method is a single point on those. Where 17 saddles from the same search were set against experiments, mostly for small molecules on silicon and metals, r²SCAN+rVV10's energy from the gas was off by 0.38 eV on average (70% of their mean size), and too low in 16. Against seven measured activation energies of eliminations from silanes, halodisilanes and germanes in the gas, r²SCAN+rVV10 with zero-point terms was off by 0.18 eV on average (8%), and missed our mark on the changes between like reactions (0.28 eV off, or about 100% of their mean size). On those molecules ωB97M-V (7%) and CCSD(T) (5%) met our marks. The highest step of one atom's removal didn't predict the measured activation energies of eight whole etches of Si and SiO₂, and missed our mark. Three of those, all by halogens or their atoms, had a stage for which no path to a stable product was found, and the other five were off by 0.8 eV on average (about 80%). These checks, and any counts of repeated searches, are from calculations in our DFT code, another code. The quickest 26 of 28 steps that were searched afresh in both codes had the same sort of outcome, though in one a search found only a part of the path. Their r²SCAN+rVV10 barriers and other energies differed by a mean 0.018 eV (under 2%), and by at most 0.05 eV but for two reaction energies (0.13 and 0.28 eV), whose searches probably found different products. The other 2 weren't compared. RPBE has no dispersion term, so can put a state that dispersion binds, as it does a large adsorbed molecule, far too high. The methods' agreement is therefore also counted without it. A value “on a cluster” is a hybrid's on the slab, corrected to the named method on a cluster that is cut from it, and so isn't independent of that hybrid's."], "members": [{"member": "H₂O", "note": "Its own record lists a doubt.", "r²SCAN+rVV10": 0.44, "HSE06-D3(BJ)": 0.65, "rev-vdW-DF2": 0.48, "RPBE": 1.33, "ωB97M-V on a cluster": 0.75}, {"member": "none", "note": "Its own record lists a doubt.", "r²SCAN+rVV10": 1.03, "HSE06-D3(BJ)": 1.17, "rev-vdW-DF2": 0.97, "RPBE": 1.34, "ωB97M-V on a cluster": 1.24}], "agreement": {"margin": 0.03, "all methods but RPBE and ωB97M-V on a cluster": {"on_each_member's_sign": {"agree": 2, "disagree": 0}, "on_each_pair's_order": {"agree": 1, "disagree": 0}}, "all methods": {"on_each_member's_sign": {"agree": 2, "disagree": 0}, "on_each_pair's_order": {"agree": 0, "disagree": 0, "too_close_to_tell": 1}}, "HSE06-D3(BJ) against r²SCAN+rVV10": {"on_each_member's_sign": {"agree": 2, "disagree": 0}, "on_each_pair's_order": {"agree": 1, "disagree": 0}, "mean_difference": 0.175, "mean_absolute_difference_as_percent_of_the_mean_size": 23.8, "mean_absolute_difference_in_changes_between_members_as_percent_of_their_mean_size": 11.9}, "rev-vdW-DF2 against r²SCAN+rVV10": {"on_each_member's_sign": {"agree": 2, "disagree": 0}, "on_each_pair's_order": {"agree": 1, "disagree": 0}, "mean_difference": -0.01, "mean_absolute_difference_as_percent_of_the_mean_size": 6.8, "mean_absolute_difference_in_changes_between_members_as_percent_of_their_mean_size": 16.9}, "RPBE against r²SCAN+rVV10": {"on_each_member's_sign": {"agree": 2, "disagree": 0}, "on_each_pair's_order": {"agree": 0, "disagree": 0, "too_close_to_tell": 1}, "mean_difference": 0.6, "mean_absolute_difference_as_percent_of_the_mean_size": 81.6, "mean_absolute_difference_in_changes_between_members_as_percent_of_their_mean_size": 98.3}, "ωB97M-V on a cluster against r²SCAN+rVV10": {"on_each_member's_sign": {"agree": 2, "disagree": 0}, "on_each_pair's_order": {"agree": 1, "disagree": 0}, "mean_difference": 0.26, "mean_absolute_difference_as_percent_of_the_mean_size": 35.4, "mean_absolute_difference_in_changes_between_members_as_percent_of_their_mean_size": 16.9}}}, {"quantity": "the adsorption energy, in eV", "methods_and_checks": ["Plane-wave PAW DFT on slabs in VASP 6.6.1, with no zero-point terms. A learned potential proposed the structures, r²SCAN+rVV10 converged them, and any other method is a single point on those. Where 17 saddles from the same search were set against experiments, mostly for small molecules on silicon and metals, r²SCAN+rVV10's energy from the gas was off by 0.38 eV on average (70% of their mean size), and too low in 16. Against seven measured activation energies of eliminations from silanes, halodisilanes and germanes in the gas, r²SCAN+rVV10 with zero-point terms was off by 0.18 eV on average (8%), and missed our mark on the changes between like reactions (0.28 eV off, or about 100% of their mean size). On those molecules ωB97M-V (7%) and CCSD(T) (5%) met our marks. The highest step of one atom's removal didn't predict the measured activation energies of eight whole etches of Si and SiO₂, and missed our mark. Three of those, all by halogens or their atoms, had a stage for which no path to a stable product was found, and the other five were off by 0.8 eV on average (about 80%). These checks, and any counts of repeated searches, are from calculations in our DFT code, another code. The quickest 26 of 28 steps that were searched afresh in both codes had the same sort of outcome, though in one a search found only a part of the path. Their r²SCAN+rVV10 barriers and other energies differed by a mean 0.018 eV (under 2%), and by at most 0.05 eV but for two reaction energies (0.13 and 0.28 eV), whose searches probably found different products. The other 2 weren't compared. RPBE has no dispersion term, so can put a state that dispersion binds, as it does a large adsorbed molecule, far too high. The methods' agreement is therefore also counted without it. A value “on a cluster” is a hybrid's on the slab, corrected to the named method on a cluster that is cut from it, and so isn't independent of that hybrid's."], "members": [{"member": "H₂O", "note": "Its own record lists a doubt.", "r²SCAN+rVV10": -1.02, "HSE06-D3(BJ)": -0.89, "rev-vdW-DF2": -0.94, "RPBE": -0.43, "ωB97M-V on a cluster": -0.89}, {"member": "none", "note": "Its own record lists a doubt.", "r²SCAN+rVV10": -0.57, "HSE06-D3(BJ)": -0.49, "rev-vdW-DF2": -0.52, "RPBE": -0.19, "ωB97M-V on a cluster": -0.5}], "agreement": {"margin": 0.03, "all methods but RPBE and ωB97M-V on a cluster": {"on_each_member's_sign": {"agree": 2, "disagree": 0}, "on_each_pair's_order": {"agree": 1, "disagree": 0}}, "all methods": {"on_each_member's_sign": {"agree": 2, "disagree": 0}, "on_each_pair's_order": {"agree": 1, "disagree": 0}}, "HSE06-D3(BJ) against r²SCAN+rVV10": {"on_each_member's_sign": {"agree": 2, "disagree": 0}, "on_each_pair's_order": {"agree": 1, "disagree": 0}, "mean_difference": 0.105, "mean_absolute_difference_as_percent_of_the_mean_size": 13.2, "mean_absolute_difference_in_changes_between_members_as_percent_of_their_mean_size": 11.1}, "rev-vdW-DF2 against r²SCAN+rVV10": {"on_each_member's_sign": {"agree": 2, "disagree": 0}, "on_each_pair's_order": {"agree": 1, "disagree": 0}, "mean_difference": 0.065, "mean_absolute_difference_as_percent_of_the_mean_size": 8.2, "mean_absolute_difference_in_changes_between_members_as_percent_of_their_mean_size": 6.7}, "RPBE against r²SCAN+rVV10": {"on_each_member's_sign": {"agree": 2, "disagree": 0}, "on_each_pair's_order": {"agree": 1, "disagree": 0}, "mean_difference": 0.485, "mean_absolute_difference_as_percent_of_the_mean_size": 61.0, "mean_absolute_difference_in_changes_between_members_as_percent_of_their_mean_size": 46.7}, "ωB97M-V on a cluster against r²SCAN+rVV10": {"on_each_member's_sign": {"agree": 2, "disagree": 0}, "on_each_pair's_order": {"agree": 1, "disagree": 0}, "mean_difference": 0.1, "mean_absolute_difference_as_percent_of_the_mean_size": 12.6, "mean_absolute_difference_in_changes_between_members_as_percent_of_their_mean_size": 13.3}}}, {"quantity": "the reaction energy, in eV", "methods_and_checks": ["Plane-wave PAW DFT on slabs in VASP 6.6.1, with no zero-point terms. A learned potential proposed the structures, r²SCAN+rVV10 converged them, and any other method is a single point on those. Where 17 saddles from the same search were set against experiments, mostly for small molecules on silicon and metals, r²SCAN+rVV10's energy from the gas was off by 0.38 eV on average (70% of their mean size), and too low in 16. Against seven measured activation energies of eliminations from silanes, halodisilanes and germanes in the gas, r²SCAN+rVV10 with zero-point terms was off by 0.18 eV on average (8%), and missed our mark on the changes between like reactions (0.28 eV off, or about 100% of their mean size). On those molecules ωB97M-V (7%) and CCSD(T) (5%) met our marks. The highest step of one atom's removal didn't predict the measured activation energies of eight whole etches of Si and SiO₂, and missed our mark. Three of those, all by halogens or their atoms, had a stage for which no path to a stable product was found, and the other five were off by 0.8 eV on average (about 80%). These checks, and any counts of repeated searches, are from calculations in our DFT code, another code. The quickest 26 of 28 steps that were searched afresh in both codes had the same sort of outcome, though in one a search found only a part of the path. Their r²SCAN+rVV10 barriers and other energies differed by a mean 0.018 eV (under 2%), and by at most 0.05 eV but for two reaction energies (0.13 and 0.28 eV), whose searches probably found different products. The other 2 weren't compared. RPBE has no dispersion term, so can put a state that dispersion binds, as it does a large adsorbed molecule, far too high. The methods' agreement is therefore also counted without it. A value “on a cluster” is a hybrid's on the slab, corrected to the named method on a cluster that is cut from it, and so isn't independent of that hybrid's. A relay comes back unchanged, so it can't change this energy. Any differences here only show which forms of the surface and the product each case's search found."], "members": [{"member": "H₂O", "note": "Its own record lists a doubt.", "r²SCAN+rVV10": -0.8, "HSE06-D3(BJ)": -0.6, "rev-vdW-DF2": -0.69, "RPBE": -0.28, "ωB97M-V on a cluster": -0.77}, {"member": "none", "note": "Its own record lists a doubt.", "r²SCAN+rVV10": -0.8, "HSE06-D3(BJ)": -0.6, "rev-vdW-DF2": -0.69, "RPBE": -0.27, "ωB97M-V on a cluster": -0.77}], "agreement": {"margin": 0.03, "all methods but RPBE and ωB97M-V on a cluster": {"on_each_member's_sign": {"agree": 2, "disagree": 0}, "on_each_pair's_order": {"agree": 0, "disagree": 0, "too_close_to_tell": 1}}, "all methods": {"on_each_member's_sign": {"agree": 2, "disagree": 0}, "on_each_pair's_order": {"agree": 0, "disagree": 0, "too_close_to_tell": 1}}, "HSE06-D3(BJ) against r²SCAN+rVV10": {"on_each_member's_sign": {"agree": 2, "disagree": 0}, "on_each_pair's_order": {"agree": 0, "disagree": 0, "too_close_to_tell": 1}, "mean_difference": 0.2, "mean_absolute_difference_as_percent_of_the_mean_size": 25.0, "mean_absolute_difference_in_changes_between_members_as_percent_of_their_mean_size": null}, "rev-vdW-DF2 against r²SCAN+rVV10": {"on_each_member's_sign": {"agree": 2, "disagree": 0}, "on_each_pair's_order": {"agree": 0, "disagree": 0, "too_close_to_tell": 1}, "mean_difference": 0.11, "mean_absolute_difference_as_percent_of_the_mean_size": 13.8, "mean_absolute_difference_in_changes_between_members_as_percent_of_their_mean_size": null}, "RPBE against r²SCAN+rVV10": {"on_each_member's_sign": {"agree": 2, "disagree": 0}, "on_each_pair's_order": {"agree": 0, "disagree": 0, "too_close_to_tell": 1}, "mean_difference": 0.525, "mean_absolute_difference_as_percent_of_the_mean_size": 65.6, "mean_absolute_difference_in_changes_between_members_as_percent_of_their_mean_size": null}, "ωB97M-V on a cluster against r²SCAN+rVV10": {"on_each_member's_sign": {"agree": 2, "disagree": 0}, "on_each_pair's_order": {"agree": 0, "disagree": 0, "too_close_to_tell": 1}, "mean_difference": 0.03, "mean_absolute_difference_as_percent_of_the_mean_size": 3.8, "mean_absolute_difference_in_changes_between_members_as_percent_of_their_mean_size": null}}}]}